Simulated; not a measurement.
{"formula": "TaZn", "space_group": "P4/mmm", "property": "optical response and colour of a metal", "method": {"name": "r²SCAN", "program": "dft", "known_error": "In our tests on 21 metals, its reflectance near 633 nm missed the measured one by 4 percentage points in the median, but by 19 to 28 in copper, TiN and AuAl₂, and in an earlier test by 38 in VN."}, "notes": ["The spectrum is that of independent particles, without local fields or spin–orbit coupling. The free electrons' damping isn't calculated, but taken as 0.1 eV. The transitions between bands are smeared by 0.1 eV, and their lifetimes, which would smooth peaks and dips, are left out.", "A reflectance is a flat surface's at normal incidence, and the colour is that of its mirror reflection in daylight. They and ε are means over polarisations. The film is free-standing and has that mean ε, and the sunlight is AM1.5G. The sphere is far smaller than the wavelength, and a value for a range is a mean over photon energy. The dip is the lowest clear local minimum from 390 to 750 nm, and its place is only rough.", "The lowest plasmon is taken as the first energy at which ε₁ rises through zero with an ε₂ under 2, or under 5 if that zero is sharp. The strongest peak of energy loss can lie far higher. Over 8 eV ε₁ often grazes zero, so the plasmon can be many eV wide, and another zero could have counted. Its energy hasn't been tested against measurement."], "values": {"unscreened_plasma_energy_of_free_electrons_eV": 3.9, "least_unscreened_plasma_energy_over_polarisations_eV": 3.38, "polarisation_of_plasmon_and_onset": "across c", "lowest_plasmon_eV": 18.62, "interband_onset_eV": null, "reflectance_percent": {"450 nm": 45, "550 nm": 50, "633 nm": 52, "650 nm": 52}, "permittivity_at_633_nm": {"ε1": 4.9, "ε2": 21}, "dip_in_reflectance": {"wavelength_nm": 470, "reflectance_percent": 44}, "interband_ε2": {"0.5 eV": 50, "0.75 eV": 40, "1 eV": 32, "1.25 eV": 28, "1.5 eV": 25, "2 eV": 21, "3 eV": 20, "5 eV": 11}, "colour_CIELAB": {"L*": 76, "a*": 1, "b*": 5, "C*": 5}, "sunlight_absorbed_by_an_opaque_piece_percent": 45, "daylight_through_a_10_nm_film_percent": 23, "width_of_hyperbolic_range_eV": 0.0, "absorption_of_a_small_sphere_in_water_um2_per_um3": {"400 to 700 nm": 12, "700 to 1350 nm": 5.1}, "mean_interband_ε2_from_800_to_2500_nm": 34}, "structure": {"cell": {"a": 3.939, "c": 8.235}, "sites": [["Ta", "2e", 0, 0.5, 0.5], ["Ta", "2g", 0, 0, 0.2356], ["Zn", "2f", 0, 0.5, 0], ["Zn", "2h", 0.5, 0.5, 0.2464]], "relaxed_in": "r²SCAN", "starting_structure": "a calculated one from the Open Quantum Materials Database"}, "ground_state": {"method": "r²SCAN", "program": "dft", "energy_above_hull_meV_per_atom": 100, "magnetic_order": "none"}, "notes_on_the_results": {"notes": ["The free electrons' plasma energy is 3.90 eV (4.1 across c and 3.4 along c). The plasmon is given for light polarised across c, where the crystal conducts best. That polarisation's ε₁ first rises through zero at 1.04 eV, but with an ε₂ of 32 that is too damped to count as a plasmon. The lowest zero that is sharp, or has little loss, is the plasmon at 18.62 eV.", "Up to 8 eV, the mean ε₂ of the transitions between bands has a local peak of 20 at 3.0 eV. For light polarised across c, the ε₂ of the transitions between bands is already over 1 at 0.3 eV, the lowest energy that is looked at, so no onset is given. A clear window, in which it stays under 1 just above the plasmon, is looked for only where the plasmon lies under 5 eV.", "The absorption of a small sphere of it in water has no strong, clear peak between 0.5 and 5 eV, but rises to 50 μm² per μm³ by 5 eV. The sphere's plasmon needs ε₁ near −3.5 and a small ε₂.", "From 3.23 eV to 3.66 eV, ε₁ is negative for one polarisation and positive for another, and that is the widest of several such stretches. But to count as hyperbolic it has to be larger in size than ε₂ in both, and no such range is 0.05 eV wide. Within that stretch it comes nearest at 3.50 eV, where ε is 3.5 + 16i across c and −3.0 + 14i along c."]}, "run_times": {"this_property": ["r²SCAN single point with independent-particle optics (8 atoms, 486 k-points, 111 bands, k·p interpolation between the k-points): 68 s on 4 vCPUs (AMD EPYC)."]}}